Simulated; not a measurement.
{"property": "core-level binding energies and their shifts (XPS)", "surface": "AlN(10-10), with one NH₂ on each top Al and one H on each top N", "species": "What this step leaves on the surface.", "step": "First ligand exchange, on AlN(10-10), with one NH₂ on each top Al and one H on each top N: AlMe₃ monomer binds at N–H and loses Me as CH₄", "equation": "N–H* + AlMe₃ → N–AlMe₂* + CH₄", "notation": "A star marks what is bound to the surface. Me is methyl. AlMe₃ arrives as a monomer. Such compounds can form dimers or chains, and the energies leave out what it takes to part those.", "molecules": ["AlMe₃, trimethylaluminium (TMA)", "CH₄, methane"], "structure_from": "r²SCAN+rVV10 in our DFT code relaxed it, after a search with a learned potential. In that functional the step's energy is -2.60 eV, where a negative one is downhill. That doesn't show that the step occurs, and the product may have lower forms.", "series": ["Core levels after a step on several surfaces: AlMe₃ monomer binds at X–H and loses Me as CH₄, changing the surface", "Core levels after a step on AlN(10-10), with one NH₂ on each top Al and one H on each top N: MMe₃ binds at N–H and loses Me as CH₄, changing the central atom M", "Core levels after a step on AlN(10-10), with one NH₂ on each top Al and one H on each top N: AlL₃ binds at N–H and loses L as HL, changing the ligand L", "Core levels after a step on AlN(10-10), with one NH₂ on each top Al and one H on each top N: a precursor of Al binds at N–H and loses Me as CH₄, changing the rest of the precursor", "Core levels after a step on AlN(10-10), with one NH₂ on each top Al and one H on each top N: AlMe₃ monomer loses one Me after another, the first as it arrives from the gas, changing the number of ligands already lost"], "slab": "The slab was cut from the bulk crystal, with 4 bilayers and the same ending on its back. That and the lowest 2 bilayers are held. The best arrangements from annealing with the learned potential PET-MAD-S were at most 0.01 eV lower in DFT. Here its cell has 49 Al, 60 N, 41 H and 2 C in all, on 0.93 nm², which makes 1.08 of the added species per nm².", "definition": "A binding energy is the energy that takes one electron out of that atom's core shell, with the other electrons relaxed and the nuclei held, as in the main line of an X-ray photoelectron spectrum (XPS). It counts from the clean face's vacuum level, with the substrate's own lines held where they are on the clean face, as spectra are aligned in practice. A measured spectrum counts from the sample's Fermi level, and so lies several eV lower, so it's the distances between the lines here, the substrate's included, that compare with one. A shift is this line less the other, so that a positive one is a higher binding energy. Its initial-state part is the change in the depth of the shell's Kohn–Sham level without a hole, and its final-state part is the rest, which is negative where the hole is better screened. Satellites, multiplets and vibrations are left out.", "method": "Plane-wave PAW DFT in VASP 6.6.1, in r²SCAN, HSE06 and PBEsol, all on that one structure, with a cutoff of 450 eV, real-space projectors, Gaussian smearing of 0.05 eV, the Γ point, and the Coulomb kernel cut off across the vacuum. The PAW files are Al_GW, N_GW, H and C. Each energy is the difference of two self-consistent total energies, with and without the hole (ΔSCF). The hole is spherical and has no spin, and the rest of the core is frozen. The runs have no spin. The electron leaves the slab. Our own classical correction turns the thin slab, with a hole in every cell, into a thick solid with one hole. It treats the hole as a charge in a layered dielectric (after Komsa and Pasquarello, Phys. Rev. Lett. 110, 095505, 2013), whose permittivity is the slab's own answer to a field in r²SCAN. With a hole the bands' fillings are held, with few or no empty bands, so VASP's warnings of too few bands and of their order are expected. The energy is minimised until a step gains under 3 meV, or for at most 16 steps (twice, if those still gain over 30), in PBEsol from the ground state's orbitals, and then in each other functional from the last one's. That aims at the state which grows out of the ground state, though where the hole pulls an empty level down, electrons can drift into it. Charges are Bader's, from critic2, and count the hole's own. They're only a rough guide to a shift, since a hole makes its atom's basin swell, and the border between two atoms of one element moves easily. So a species' gain of Bader electrons overstates what the hole draws from the slab, most of all where its atom is bonded to the surface. A bond here is a distance within about 0.4 Å of the sum of two covalent radii. For H that is 0.3 Å, so a line's fragment may be named without an H that bridges to the surface.", "scale": "The calculation gives only differences, so each functional is made to match one measured line of each element, which no shift depends on: Al 2p3/2 at 72.7 eV from the Fermi level in aluminium (as given by Preobrajenski et al., 2021), with HSE06 made to match r²SCAN on AlCl3 gas instead; C 1s at 290.84 eV in CH4 gas (as given by Wang and Chong, 2025); N 1s at 405.52 eV in NH3 gas (as given by Jana and Herbert, 2023). ", "known_errors": "Our lab check was on OH, water and small molecules on oxides, half of them on TiO₂. r²SCAN missed 14 measured shifts between two lines of one element in one sample by 0.30 eV on average, or 11% of their mean size (HSE06 by 0.31 eV and PBEsol by 0.29 eV), and by 1.1 at most, and had the right sign in 14 of the 14 of 0.2 eV or more. It missed 4 distances between lines of unlike elements by 0.34 eV on average, or 0.16% (HSE06 by 0.26 eV and PBEsol by 0.53 eV), and by 0.5 at most. That met our own marks. It had no case like this one, with such a species on this sort of substrate, so these values' errors may be larger. The scale of Al is set in a metallic crystal, and carries over to other materials less well. On such scales r²SCAN's binding energies of gases were off from measurements by -0.1 to +0.1 eV for Sn, -1.2 to -0.3 eV for Ti, -1.1 to -0.3 eV for Cr, +0.3 to +0.4 eV for Fe and +0.2 to +0.9 eV for Co (at most 0.3%), and no other element was tested. A distance between such a line and another element's has that error too, and shifts between like compounds should be surer. On the molecules by which we chose the PAW files, r²SCAN's shifts differed on average from those of all-electron PySCF, whose whole core relaxes, by 0.15 eV for Al (6%; 6 molecules; 0.09 eV in the final-state part alone), 0.05 eV for C (1%; 10 molecules; 0.03 eV in the final-state part alone) and 0.04 eV for N (1%; 8 molecules; 0.02 eV in the final-state part alone). In tests on a few insulators and semiconductors, a line moved by 0.03 eV on average and 0.16 at most with the holes twice as far apart, at the same coverage (21 holes, in PBEsol); by 0.03 eV on average and 0.10 at most with a thicker slab (9 holes, in PBEsol); by 0.01 eV on average and 0.08 at most with a finer k-mesh (15 holes, in PBEsol); by 0.03 eV on average and 0.13 at most with a cutoff of 600 eV and exact projectors (9 holes, in r²SCAN). Between our thin slabs of one compound, the distance of the substrate's own lines from each other varies by up to about 0.4 eV (0.7 in SrTiO₃). No shift of a surface species from a free molecule was checked against measurements, and such a one also has the error of the face's vacuum level. The lines are for this coverage, and include the field of the species in the other cells. In three PBEsol tests outside metals, a quarter of the coverage moved a line by 0.14 to 0.37 eV, or 14 to 27% of the species' change to the vacuum level. A line also depends on its structure: bonds 0.02 Å shorter moved one molecule's Hf 4f by 0.22 eV.", "doubts_on_the_structure": ["Each line's atom is described by its bonds in the structure that was used."], "substrate": {"about": "Its own lines are of a hole on one atom near the clean slab's middle, which is only 6 Å under its outermost atoms, moved by their initial-state shifts to the mean of that element's atoms there.", "binding_energy_eV": {"Al 2p3/2": {"r²SCAN": 77.44, "HSE06": 77.36, "PBEsol": 77.21}, "N 1s": {"r²SCAN": 400.87, "HSE06": 400.94, "PBEsol": 400.94}}, "electronic_permittivity_in_the_slab's_middle_in_r²SCAN": 4.1, "change_of_the_vacuum_level_from_the_clean_face's_in_r²SCAN_eV": 0.25}, "lines": [{"line": "Al 2p3/2", "atom": "Al1", "which_is": "Al in C2H6Al, bonded to 2 C, and to 2 N of the surface", "atoms_like_it_with_itself": 1, "bond_lengths_ang": {"C": [2.0, 2.0], "surface N": [1.94, 1.95]}, "height_over_the_clean_face's_outermost_heavy_atom_ang": 0.2, "binding_energy_eV": {"r²SCAN": 77.2, "HSE06": 77.13, "PBEsol": 77.03}, "shifts": [{"from": "the substrate's own line", "eV": {"r²SCAN": -0.24, "HSE06": -0.24, "PBEsol": -0.18}, "initial-state_part_in_r²SCAN_eV": -0.55, "final-state_part_in_r²SCAN_eV": 0.31}, {"from": "free AlMe3's Al bonded to 3 C", "eV": {"r²SCAN": -2.14, "HSE06": -2.17, "PBEsol": -2.29}, "initial-state_part_in_r²SCAN_eV": -0.61, "final-state_part_in_r²SCAN_eV": -1.53}], "in_r²SCAN": {"bader_charge_without_and_with_the_hole_e": [2.34, 2.46], "species'_gain_of_bader_electrons_with_the_hole": 0.38, "correction_for_the_hole's_images_already_included_eV": 3.94}}, {"line": "C 1s", "atom": "C2", "which_is": "C in C2H6Al, bonded to 3 H and Al", "atoms_like_it_with_itself": 2, "bond_lengths_ang": {"H": [1.09, 1.1, 1.1], "Al": [2.0]}, "height_over_the_clean_face's_outermost_heavy_atom_ang": 1.4, "binding_energy_eV": {"r²SCAN": 287.75, "HSE06": 287.78, "PBEsol": 287.78}, "shifts": [{"from": "free AlMe3's C bonded to 3 H and Al", "eV": {"r²SCAN": -1.71, "HSE06": -1.7, "PBEsol": -1.76}, "initial-state_part_in_r²SCAN_eV": -0.41, "final-state_part_in_r²SCAN_eV": -1.3}], "in_r²SCAN": {"bader_charge_without_and_with_the_hole_e": [-0.65, -1.33], "species'_gain_of_bader_electrons_with_the_hole": 0.14, "correction_for_the_hole's_images_already_included_eV": 4.11}}, {"line": "N 1s", "atom": "N3", "which_is": "surface N bonded to 2 H and Al, and to Al of the species", "atoms_like_it_with_itself": 1, "bond_lengths_ang": {"H": [1.02, 1.03], "Al": [1.88], "species Al": [1.95]}, "hydrogen_bonds": ["donated to N, 2.22 Å from the H", "donated to N, 2.14 Å from the H"], "height_over_the_clean_face's_outermost_heavy_atom_ang": 0.0, "binding_energy_eV": {"r²SCAN": 402.63, "HSE06": 402.68, "PBEsol": 402.56}, "shifts": [{"from": "the substrate's own line", "eV": {"r²SCAN": 1.77, "HSE06": 1.74, "PBEsol": 1.62}, "initial-state_part_in_r²SCAN_eV": 0.72, "final-state_part_in_r²SCAN_eV": 1.05}], "in_r²SCAN": {"bader_charge_without_and_with_the_hole_e": [-1.75, -1.51], "correction_for_the_hole's_images_already_included_eV": 3.87}}, {"line": "N 1s", "atom": "N4", "which_is": "surface N bonded to 3 Al, and to Al of the species", "atoms_like_it_with_itself": 1, "bond_lengths_ang": {"Al": [1.88, 1.88, 1.9], "species Al": [1.94]}, "height_over_the_clean_face's_outermost_heavy_atom_ang": -1.7, "binding_energy_eV": {"r²SCAN": 400.9, "HSE06": 400.98, "PBEsol": 400.98}, "shifts": [{"from": "the substrate's own line", "eV": {"r²SCAN": 0.04, "HSE06": 0.04, "PBEsol": 0.04}, "initial-state_part_in_r²SCAN_eV": -0.02, "final-state_part_in_r²SCAN_eV": 0.06}], "in_r²SCAN": {"bader_charge_without_and_with_the_hole_e": [-2.41, -1.78], "correction_for_the_hole's_images_already_included_eV": 3.69}}], "agreement_of_the_functionals": {"shifts_whose_sign_they_agree_on": 4, "shifts_whose_sign_they_disagree_on": 0, "other_shifts_within_0.1_eV_of_zero_in_one_or_more": 1, "their_mean_span": "0.08 eV, or 7% of the shifts' mean size"}, "clean_face's_top_atoms'_binding_energies_in_r²SCAN_eV": ["N bonded to 2 H and Al, 0.0 Å deep: 401.86", "Al bonded to 4 N, 1.7 Å deep: 77.46", "N bonded to H and 3 Al, 1.8 Å deep: 401.85", "N bonded to 4 Al, 2.7 Å deep: 400.91", "Al bonded to 4 N, 2.7 Å deep: 77.59"], "structure": {"about": "In Å, with z along the outward normal. The atoms with lines are numbered, and the rest of the species and the slab's nearest atoms follow.", "cell_ang": [[10.556, 0.0, 0.0], [-4.685, 8.773, 0.0], [0.0, 0.0, 26.0]], "atoms": ["Al1 0.00 0.00 0.00", "C2 -1.17 -1.12 1.17", "N3 -0.92 1.71 -0.18", "N4 0.21 -0.48 -1.87", "C 1.57 0.39 1.17", "H 1.21 1.08 1.94", "H 2.52 0.81 0.81", "H 1.85 -0.52 1.70", "H -0.55 -1.79 1.79", "H -1.64 -0.44 1.89", "H -1.95 -1.77 0.78", "H -1.82 1.67 0.29", "H -0.33 2.44 0.24", "Al -1.40 -0.68 -2.82", "Al 1.27 0.75 -2.83", "Al -1.23 2.22 -1.96", "Al 1.11 -2.15 -1.90", "H 2.82 1.23 -1.05", "H -2.67 -1.70 -1.04", "H 1.93 2.73 0.44", "H 0.92 -2.66 0.57", "H -3.19 -0.09 0.40", "H 3.60 -1.08 0.53", "H -0.53 -4.00 0.32", "H 2.48 -2.61 0.09", "H -2.08 -4.54 0.35", "N -1.30 -4.32 -0.25", "N -2.52 -1.98 -2.01", "N 2.96 0.96 -2.02", "N 4.26 -1.26 -0.21", "N 1.53 -2.78 -0.23", "N 1.51 3.47 -0.11", "N -3.72 0.59 -0.12", "N 0.42 2.44 -2.84", "H -2.36 4.25 -1.11"]}, "run_times": ["the ground state of a slab in VASP, in PBEsol and then r²SCAN and then HSE06, with its answer to a field (152 atoms): 990 s on 16 vCPUs (AMD EPYC).", "a core hole of a slab in VASP, in PBEsol and then r²SCAN and then HSE06, 4 runs (152 atoms): 382 to 549 s each on 16 vCPUs (AMD EPYC, Intel Xeon)."]}